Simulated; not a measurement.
{"formula": "CrN", "space_group": "Fm-3m", "property": "the electronic and static permittivities, Born charges and optical vibrations at Γ", "method": {"name": "the dielectric response, starting from the crystal as relaxed in HSE06", "program": "our DFT code", "run_in": "HSE06", "as_run": ["Our DFT code calculated the response to a field and the vibrations at Γ by perturbation theory in HSE06, for the relaxed crystal, in its magnetic order and averaged over that order's domains. The force constants come from a coarser k-mesh than usual, on which soft polar vibrations come out too soft."], "by_quantity": ["birefringence: HSE06, of the electrons alone, at long wavelengths; in size", "refractive index: HSE06, of the electrons alone, at long wavelengths"], "in_general": "Perturbation theory gives the electronic permittivity and, except in most magnets, the Born charges. Where it can't take the ground state's functional, another stands in. Harmonic vibrations give the ions' part. Against measurements, r²SCAN's electronic permittivity was typically 5% off (HSE06's 2%), at worst 31% high or 66% low, and the top frequency 3%. Across 120 crystals, r²SCAN's static permittivity was typically 4% off below 20, and 21% above. Our DFT code gives the electrons' response and force constants. A repeat uses VASP. Our own scripts take slopes where runs give only forces or Berry phases, impose symmetry and sum rules, find the modes, and apply Gonze and Lee's formulas."}, "caution": "Some of these results are doubtful; see the notes after them.", "values": {"electronic_permittivity": 11.94, "static_permittivity": 33.9, "refractive_index": 3.456, "birefringence": 0, "lowest_optical_vibration_at_Γ_in_cm⁻¹": 416, "highest_vibration_at_Γ_without_the_longitudinal_shift_in_cm⁻¹": 416, "highest_vibration_at_Γ_with_the_longitudinal_shift_in_cm⁻¹": 701}, "structure": {"cell": {"a": 4.141}, "sites": [["Cr", "4a", 0, 0, 0], ["N", "4b", 0.5, 0.5, 0.5]], "relaxed_in": "HSE06", "starting_structure": "a measured one from the Crystallography Open Database"}, "notes_on_the_results": {"notes": ["Our DFT code calculated the response to a field and the vibrations at Γ by perturbation theory in HSE06, for the relaxed crystal, in its magnetic order and averaged over that order's domains. The force constants come from a coarser k-mesh than usual, on which soft polar vibrations come out too soft.", "Electronic permittivity ε∞, with the ions held: 11.94. Well below the gap and above the vibrations, the mean gives a refractive index of 3.456.", "Born charges in e, as means over directions: Cr +3.89, N −3.89.", "Static permittivity, with the ions free and the cell held: 33.9. The ions' part comes from the vibration at 416 cm⁻¹, whose kinetic energy is 79% N and 21% Cr.", "Optical vibrations at Γ, without the longitudinal shift, in cm⁻¹: 416* (×3). Those marked * are infrared-active. With the field that a long polar wave brings, the highest frequency in any direction is 701 cm⁻¹."]}, "run_times": {"this_calculation": ["Our DFT code, HSE06 DFPT Γ-point phonons with their ground state (8 atoms, 64 k-points, spin-polarised): 3.9 min on 16 vCPUs (Intel Xeon).", "Our DFT code, HSE06 single point (8 atoms, 108 k-points, spin-polarised): 46 s on 16 vCPUs (AMD EPYC).", "Our DFT code, HSE06 DFPT permittivity and Born charges with their ground state (8 atoms, 108 k-points, spin-polarised): 5.5 min on 16 vCPUs (AMD EPYC).", "Our DFT code, HSE06 DFPT permittivity and Born charges with their ground state (8 atoms, 432 k-points, 1,176-point k-mesh for the field's response in a reduced basis, 48-point k-mesh for the exact exchange in that response, spin-polarised): 16 min on 32 vCPUs (AMD EPYC).", "Together these used 11 vCPU-hours."]}}